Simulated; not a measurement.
{"formula": "Zr8C2N3", "space_group": "C2/m", "property": "plasma frequency and Fermi velocity", "method": {"name": "r²SCAN", "program": "The DFT code and BoltzTraP2 26.3.1", "known_error": "In our tests on 28 metals, its plasma frequencies missed the measured ones by 13% in the median and were mostly too high, most of all in the magnets Fe and FeSn, at 1.7 and 2.6 times the measured."}, "notes": ["BoltzTraP2 interpolated the bands from 2104 irreducible k-points. The sums over the Fermi surface are at 300 K, without spin–orbit coupling. The plasma frequency is Drude's, unscreened. All electrons are taken to have one mean free path λ, which isn't calculated. Correlations that make electrons heavier are left out."], "structure": {"cell": {"a": 10.746, "b": 6.576, "c": 5.634, "beta": 91.41}, "sites": [["Zr", "4i", 0.1145, 0, 0.6781], ["Zr", "4i", 0.3803, 0, 0.3384], ["Zr", "8j", 0.1292, 0.2438, 0.1666], ["C", "4i", 0.2595, 0, 1.0009], ["N", "2a", 0, 0, 0], ["N", "4h", 0, 0.2491, 0.5]], "relaxed_in": "r²SCAN", "starting_structure": "a calculated one from the Alexandria database"}, "values": {"plasma_frequency_eV": 2.76, "rms_fermi_velocity_1e5_m_per_s": 3.05, "resistivity_times_mean_free_path_1e-16_ohm_m2": 21.5, "lowest_plasma_frequency_eV": 2.56, "highest_plasma_frequency_eV": 2.93, "resistivity_times_mean_free_path_along_best_axis_1e-16_ohm_m2": 18.9, "resistivity_times_mean_free_path_along_worst_axis_1e-16_ohm_m2": 23.3}, "ground_state": {"method": "r²SCAN", "program": "dft", "energy_above_hull_meV_per_atom": 97, "magnetic_order": "none"}, "notes_on_the_results": {"notes": ["The plasma frequency is 2.93 eV at 4° from the normal to the ab plane, 2.76 at 4° from a and 2.56 along b, with a root mean square of 2.76. On their own k-mesh, these sums have 0.48 states per eV and atom at the Fermi level.", "The resistivity times λ is 18.9 × 10⁻¹⁶ Ω m² at 6° from the normal to the ab plane, 22.9 at 6° from a and 23.3 along b, with a harmonic mean of 21.5."]}, "run_times": {"this_property": ["r²SCAN single point with band energies, 8 runs (13 atoms, 240 k-points): from 11 s (bands at 105 k-points) to 46 s (bands at 768 k-points) on 16 vCPUs (AMD EPYC), summing to 3.8 min.", "BoltzTraP2, band interpolation and Boltzmann transport, 4 runs (13 atoms, 6 bands): from 2 s (105 irreducible k-points) to 19 s (2,104 irreducible k-points) on 4 vCPUs, summing to 28 s.", "Together these used 62 vCPU-minutes."]}}